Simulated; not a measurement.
{"formula": "MnAl2O4", "space_group": "Fd-3m", "property": "refractive index and optical absorption", "method": {"name": "r²SCAN+U by independent particles, moved to HSE06's gap, without excitons, local fields, phonons or spin–orbit coupling", "program": "dft", "known_error": "We have no test on magnets, and in our tests on 54 other crystals with direct gaps over 1.2 eV, it missed the refractive index measured below the gap by 3% on average."}, "notes": ["In a magnet one shift for all transitions is crude, and those within an ion's own shell, which colour many such crystals, are missing.", "The onsets share the error of HSE06's gap. We have no test on such salts of divalent manganese, and in our tests on ten ionic halides without moments, to which it gave 4 to 6 eV, HSE06 was 1.1 to 2.6 eV narrower than the measured band gap.", "The remaining notes are on the crystal's structure and ground state.", "In our tests on oxides of divalent Mn or Ni, the gap in r²SCAN with a U was mostly too narrow, by up to 1.8 eV.", "r²SCAN+U can choose the wrong magnetic order, or give one to a crystal that really has none."], "structure": {"origin_choice": 2, "cell": {"a": 8.209}, "sites": [["Mn", "8a", 0.125, 0.125, 0.125], ["Al", "16d", 0.5, 0.5, 0.5], ["O", "32e", 0.2665, 0.2665, 0.2665]], "relaxed_in": "r²SCAN+U (U = 1.7 eV on Mn)", "starting_structure": "a calculated one from the Materials Project"}, "values": {"refractive_index_at_long_wavelengths": 1.77, "electronic_permittivity": 3.13, "refractive_index_at_589_nm": 1.79, "abbe_number": 56, "onset_of_direct_absorption_at_1_per_μm_eV": 4.67, "onset_above_band_gap_eV": 0.09, "onset_of_direct_absorption_at_10_per_μm_eV": 6.53, "direct_absorption_at_589_nm_per_μm": 0, "efficiency_of_an_ideal_solar_cell_0.5_μm_thick_by_direct_absorption_percent": 0.0}, "measured": ["Measured: refractive index 1.848 (spinel, at 589 nm).", "Measured: refractive index 1.8 (spinel, at 589 nm)."], "ground_state": {"method": "r²SCAN+U", "program": "dft", "energy_above_hull_meV_per_atom": 0, "magnetic_order": "antiferromagnetic"}, "notes_on_the_results": {"notes": ["Every transition is moved up by 0.90 eV, which makes the least direct gap 4.59 eV, as in HSE06. That is also its band gap.", "The transition across r²SCAN+U's least direct gap, at Γ, is allowed: its Kane energy 2|p|²/m is 1.4 eV, as a mean over polarisations. That is summed over the 3 transitions within about 0.03 eV of the lowest.", "Up to 12 eV, the mean ε₂, smoothed, has peaks of 0.38 at 6.0 eV, 1.2 at 6.8 eV, 3.6 at 9.0 eV and 2.7 at 11.0 eV."]}, "run_times": {"this_property": ["HSE06 single point (14 atoms, 4×4×4 k-mesh, spin-polarised): 18 s on 16 vCPUs (AMD EPYC).", "r²SCAN+U single point with independent-particle optics, 2 runs (14 atoms, 7×7×7 k-mesh, spin-polarised): 37 s (1 k-point for the optics, 32 empty bands) and 4.4 min (45 empty bands) on 4 vCPUs (Intel Xeon).", "Together these used 25 vCPU-minutes."]}}